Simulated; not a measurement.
{"formula": "W2TeSe3", "space_group": "P3m1", "property": "infrared spectrum", "method": {"name": "r²SCAN+rVV10, from the harmonic vibrations at Γ and the Born charges, with the response to a field in r²SCAN", "program": "dft", "known_error": "In our tests of r²SCAN on 200 measured infrared and Raman lines of 41 crystals, half of the frequencies were within 1.6% and nine in ten within 7%, soft ones worst, but no intensity was compared with a measurement."}, "notes": ["By symmetry, the optical modes are 5A1 + 5E, seen in both Raman and infrared spectra.", "Only a few kinds of bond are examined in naming a mode's motion, so it may also stretch others.", "The lines are at their harmonic, transverse frequencies. Stability away from Γ wasn't calculated. Intensities are areas, averaged over directions and for a mole of the formula as it's written. A relative one has the largest as 100. Brackets give the direction of the field that is absorbed. Only the main shares of the kinetic energy are given.", "The values leave out spin–orbit coupling.", "The remaining notes are on the crystal's structure and ground state.", "Without spin–orbit coupling, a narrow gap in r²SCAN+rVV10 of a compound of Sb, Te, Hg or Tl can be too wide as well as too narrow."], "caution": "The crystal's structure or ground state is in some doubt; see the notes after the results.", "structure": {"cell": {"a": 3.356, "c": 13.418}, "sites": [["W", "1a", 0, 0, 0], ["W", "1b", "1/3", "2/3", 0.4844], ["Te", "1a", 0, 0, 0.6248], ["Se", "1a", 0, 0, 0.3627], ["Se", "1b", "1/3", "2/3", 0.1227], ["Se", "1b", "1/3", "2/3", 0.8774]], "relaxed_in": "r²SCAN+rVV10", "starting_structure": "a calculated one from the Alexandria database"}, "values": {"infrared_active_lines": 10, "strongest_line_cm-1": 230, "its_intensity_km_per_mol": 56.1, "total_intensity_km_per_mol": 112, "highest_polar_longitudinal_frequency_cm-1": 304, "lines": [{"frequency_cm-1": 22, "symmetry": "E (⊥ c)", "relative_intensity": 0, "raman_active": true, "kinetic_energy": "W 51%, Se 34%, Te 15%"}, {"frequency_cm-1": 37, "symmetry": "A1 (∥ c)", "relative_intensity": 0, "raman_active": true, "kinetic_energy": "W 52%, Se 33%, Te 15%"}, {"frequency_cm-1": 143, "symmetry": "E (⊥ c)", "relative_intensity": 35, "raman_active": true, "kinetic_energy": "Te 59%, Se 34%"}, {"frequency_cm-1": 173, "symmetry": "E (⊥ c)", "relative_intensity": 0, "raman_active": true, "kinetic_energy": "Se 100%"}, {"frequency_cm-1": 207, "symmetry": "A1 (∥ c)", "relative_intensity": 2, "raman_active": true, "kinetic_energy": "Te 62%, Se 28%", "motion": "stretches W–Te"}, {"frequency_cm-1": 230, "symmetry": "E (⊥ c)", "relative_intensity": 100, "raman_active": true, "kinetic_energy": "Se 46%, W 46%", "motion": "stretches W–Se"}, {"frequency_cm-1": 243, "symmetry": "E (⊥ c)", "relative_intensity": 43, "raman_active": true, "kinetic_energy": "Se 54%, W 46%", "motion": "stretches W–Se"}, {"frequency_cm-1": 251, "symmetry": "A1 (∥ c)", "relative_intensity": 0, "raman_active": true, "kinetic_energy": "Se 100%", "motion": "stretches W–Se"}, {"frequency_cm-1": 287, "symmetry": "A1 (∥ c)", "relative_intensity": 8, "raman_active": true, "kinetic_energy": "Se 52%, W 43%", "motion": "stretches W–Se"}, {"frequency_cm-1": 303, "symmetry": "A1 (∥ c)", "relative_intensity": 9, "raman_active": true, "kinetic_energy": "Se 54%, W 46%", "motion": "stretches W–Se"}]}, "ground_state": {"method": "r²SCAN+rVV10", "program": "dft", "energy_above_hull_meV_per_atom": 32, "magnetic_order": "none"}, "notes_on_the_results": {"notes": ["The Born charges, as means over directions and each element's atoms, are −1.22 for W, 1.11 for Te and 0.45 for Se. A line's dipole needn't follow from the mean Born charges, since their principal values run from −1.93 to −0.69 for W and from 0.49 to 1.42 for Te.", "The remaining notes are on the crystal's structure and ground state.", "Learned potentials relaxed some other structures of this formula and put them higher, and DFT didn't calculate them, so one may still be lower."]}, "run_times": {"this_property": ["r²SCAN+rVV10 finite-difference Γ-point phonons with their ground state (6 atoms, 225 k-points): 58 s on 16 vCPUs (Intel Xeon).", "r²SCAN DFPT permittivity and Born charges with their ground state (6 atoms, 225 k-points, further k-points of its own for the field's response): 14 s on 16 vCPUs (AMD EPYC).", "Together these used 19 vCPU-minutes."]}}